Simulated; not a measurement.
{"formula": "ZrAuZn2", "space_group": "Cmcm", "property": "orbital make-up of the electronic states", "method": {"name": "r²SCAN, with Löwdin's projections of the states", "program": "our DFT code", "known_error": "In our tests on 61 crystals, our DFT code and VASP agreed within 0.05 eV on a centre and 1 point on a share nine times in ten, but another choice of orbitals often changes a share by 10 to 60% of itself, and typically moves a centre by 0.1 eV, or by 0.3 for an early metal's d and 0.7 for a metal's p."}, "notes": ["Our DFT code projects the states on free atoms' orbitals, made orthogonal by Löwdin's method, and our own script averages over energy, so counts and shares are approximate.", "A shell's centre is the mean energy of the middle 80% of its filled states, over all its element's atoms, and its marks are the means around their 10% and 90% points. Its count includes its share of the bonds, so a formally empty shell has one too.", "In our tests against measurement (in arXiv:1505.05245 and arXiv:2007.11150), r²SCAN put the d states of Zn and Cd 1.6 to 3.2 eV too high.", "Energies are from the Fermi level, and states are counted down to −12 eV, or −17 for Zr 4d and Zn 3d. A shell may have gaps between its marks, so its centre is a mean and needn't be a level. Weight in a distant band can pull a mark far out, and the centre too.", "Densities of states are of both spins, and are converged to about 5%, except beside narrow peaks and in dips. Those at the Fermi level are averaged over about 0.1 eV, so beside a steep edge they take in its tail.", "The rest of the states lies in shells that aren't named, such as most elements' outer s, or in no orbital, as between the atoms. Most metals' empty p shells aren't projected on, so their neighbours' counts and shares take in part of that weight.", "These states are calculated without spin–orbit coupling, which would split Au 5d."], "structure": {"cell": {"a": 4.319, "b": 9.845, "c": 6.377}, "sites": [["Zr", "4c", 0, 0.0864, 0.25], ["Au", "4c", 0, 0.7952, 0.25], ["Zn", "8f", 0, 0.3805, 0.0531]], "relaxed_in": "r²SCAN", "starting_structure": "a calculated one from the Alexandria database"}, "values": {"filled_shells": {"Zr 4d": {"electrons_per_atom": 3.4, "centre_eV": -1.86, "lower_mark_eV": -6.2, "upper_mark_eV": -0.2}, "Au 5d": {"electrons_per_atom": 9.6, "centre_eV": -5.2, "lower_mark_eV": -7.0, "upper_mark_eV": -4.0}, "Zn 3d": {"electrons_per_atom": 10.0, "centre_eV": -7.35, "lower_mark_eV": -7.8, "upper_mark_eV": -6.4}}, "states_at_the_fermi_level_per_eV_per_atom": 0.48, "mean_states_per_eV_per_atom_in_ranges_from_the_fermi_level": {"−1.5 to 0 eV": 0.6, "−0.3 to 0 eV": 0.75, "0 to 0.3 eV": 0.35, "0 to 1.5 eV": 0.37}, "shares_at_the_fermi_level_percent": {"Zr 4d": 61, "Au 5d": 4, "Zn 3d": 1, "the rest": 34}, "states_at_the_fermi_level_per_eV_per_atom_of_its_element": {"Zr 4d": 1.18, "Au 5d": 0.08, "Zn 3d": 0.013}}, "ground_state": {"method": "r²SCAN", "program": "our DFT code", "energy_above_hull_meV_per_atom": 0, "magnetic_order": "none"}, "notes_on_the_results": {"notes": ["Within 1.5 eV of the Fermi level the density of states, per eV and atom and averaged over about 0.1 eV, is highest (0.87) at −0.25 eV. It stays above half of that from −1.28 to +0.03 eV. Within 1.5 eV of the Fermi level it is lowest (0.19) at +0.45 eV."]}, "run_times": {"this_property": ["Our DFT code, r²SCAN single point with density of states (8 atoms, 486 k-points, 3,179-point k-mesh for the density of states): 41 s on 16 vCPUs (Intel Xeon)."]}}